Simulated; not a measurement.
{"material": "Pt(111) on Sc₂O₃(110) (bixbyite structure)", "family": "metal films on oxides and halides", "design": {"metal": "Pt(111)", "substrate": "Sc2O3(110)"}, "interface": "Pt(111) on Sc₂O₃(110) (bixbyite structure)", "metal_structure": "fcc", "model": "A clean film on a clean face, at 0 K. It is strained to a common cell with at least six of its atoms to a layer, and never to a smaller one or a multiple of that, even where the two lattices match, so it usually meets the face at many different sites. The work of adhesion is the work to part them, or twice the metal's surface energy if that is less. The contact angle follows from it by the Young–Dupré equation.", "method": "r²SCAN+rVV10 with PAW at 450 eV, in the DFT code. The learned potential PET-MAD searched for the face's reconstruction and the film's placing, and DFT relaxed the lowest that it found, with the ceramic's lower half held and the film's outer layers rigid. There is no dipole correction. Each material's crystal and surface energy, and an insulator's band edges, were calculated once beforehand, and aren't among this design's timed runs.", "check_against_measurements": {"summary": "The work of adhesion was compared with published wetting, mostly read at second hand (Harding 1970, Ogino 1973, Li 1992, Gladkikh 2015, and others). Nearly all is of liquid drops, whose works were divided by 0.78, the median ratio of the liquids' measured tensions to the calculated surface energies. On 46 pairs, changes were 0.73 J/m² off, against 0.84 for predicting none, but changes of substrate alone were no better than predicting none, and Fe, Co and Ni on silica came out about 1 J/m² too low. So the least change is supported only for a change of metal. A single contact angle, fitted to all pairs, does better, at 0.60. Pairs that reacted in the laboratory were left out, though some are allowed here, such as Ti on MgO. The angle was not scored, and the height and the barrier are unchecked. Three pairs that were found later, on Y₂O₃ and BaTiO₃, were missed by 0.4 to 0.6 J/m², and leave those figures nearly as they are. Only 16 of the listed crystals were compared, so the rest are unchecked, as are films of Sb, Bi and compounds.", "properties": {"work of adhesion": {"bar": "missed, with an error in a change of 0.73 J/m² where at most 0.45 was allowed, and 73% of signs right where 80% were needed", "least_change_taken_as_resolved": "0.8 J/m²"}}, "failed": {"a work of adhesion's change between two substrates": "an error in a change of 0.68 J/m², against a bar of 0.45 and 0.60 for predicting no change"}}, "work_of_adhesion_J_per_m2": 1.4, "work_to_part_J_per_m2": 1.4, "work_to_part_before_sides_relax_J_per_m2": 1.72, "work_to_part_by_PET_MAD_J_per_m2": 0.96, "contact_angle_degrees": 110, "metal_surface_energy_J_per_m2": 2.1, "ceramic_surface_energy_mean_of_both_faces_J_per_m2": 1.65, "first_layer_above_highest_ceramic_atom_angstrom": 2.06, "first_layer_to_nearest_ceramic_atom": {"Pt–Sc": {"least_angstrom": 2.75, "mean_angstrom": 2.99}, "Pt–O": {"least_angstrom": 2.05, "mean_angstrom": 2.82}}, "area_angstrom2": 136.2, "film_principal_strains": [0.0205, -0.0001], "angle_as_laid_between_film_shortest_in_plane_bond_and_face_shortest_repeat_degrees": 25.2, "k_mesh": [3, 2, 1], "electron_barrier_with_HSE06_edges_eV": 3.1, "ceramic_HSE06_gap_on_its_mesh_eV": 5.7, "barrier_range_over_the_middle_atoms_eV": 0.3, "barrier_definition": "The bulk's HSE06 conduction edge, lined up on the electrostatic potential at the slab's middle atoms, less the slab's r²SCAN+rVV10 Fermi level. The range is the span of those atoms' line-ups. That span is between single sites of a thin, relaxed slab, and isn't the mean's error. In 101 test designs the innermost atoms alone moved the mean by at most about 0.25 eV.", "bulk_HSE06_and_r2SCAN_edges_seconds_on_16_CPUs": 738, "structure_relaxed_by_PET_MAD": {"cell_angstrom": [[5.666, 8.012, 0.0], [-11.331, 8.012, 0.0], [0.0, 0.0, 32.544]], "elements": ["Sc", "Sc", "O", "O", "O", "O", "O", "O", "Sc", "Sc", "Sc", "Sc", "O", "O", "O", "O", "O", "O", "Sc", "Sc", "O", "O", "Sc", "Sc", "O", "O", "O", "O", "Sc", "Sc", "Sc", "Sc", "O", "O", "O", "O", "Sc", "Sc", "O", "O", "Sc", "Sc", "O", "O", "O", "O", "O", "O", "Sc", "Sc", "Sc", "Sc", "O", "O", "O", "O", "O", "O", "Sc", "Sc", "O", "O", "Sc", "Sc", "O", "O", "O", "O", "Sc", "Sc", "Sc", "Sc", "O", "O", "O", "O", "Sc", "Sc", "O", "O", "Sc", "Sc", "O", "O", "O", "O", "O", "O", "Sc", "Sc", "Sc", "Sc", "O", "O", "O", "O", "O", "O", "Sc", "Sc", "O", "O", "Sc", "Sc", "O", "O", "O", "O", "Sc", "Sc", "Sc", "Sc", "O", "O", "O", "O", "Sc", "Sc", "O", "O", "Sc", "Sc", "O", "O", "O", "O", "O", "O", "Sc", "Sc", "Sc", "Sc", "O", "O", "O", "O", "O", "O", "Sc", "Sc", "O", "O", "Sc", "Sc", "O", "O", "O", "O", "Sc", "Sc", "Sc", "Sc", "O", "O", "O", "O", "Sc", "Sc", "O", "O", "Pt", "Pt", "Pt", "Pt", "Pt", "Pt", "Pt", "Pt", "Pt", "Pt", "Pt", "Pt", "Pt", "Pt", "Pt", "Pt", "Pt", "Pt", "Pt", "Pt", "Pt", "Pt", "Pt", "Pt", "Pt", "Pt", "Pt", "Pt", "Pt", "Pt", "Pt", "Pt", "Pt", "Pt", "Pt", "Pt", "Pt", "Pt", "Pt", "Pt", "Pt", "Pt", "Pt", "Pt", "Pt", "Pt", "Pt", "Pt", "Pt", "Pt", "Pt", "Pt", "Pt", "Pt", "Pt", "Pt", "Pt", "Pt", "Pt", "Pt", "Pt", "Pt", "Pt", "Pt", "Pt", "Pt", "Pt", "Pt", "Pt", "Pt", "Pt", "Pt", "Pt", "Pt", "Pt", "Pt", "Pt", "Pt", "Pt", "Pt"], "positions_angstrom": [[1.056, 5.086, 5.617], [-1.777, 13.098, 5.617], [-5.975, 9.213, 5.5], [2.523, 9.213, 5.5], [-6.553, 14.744, 5.508], [-3.72, 6.732, 5.508], [0.433, 7.026, 5.58], [-8.065, 7.026, 5.58], [-7.3, 10.674, 5.794], [1.199, 10.674, 5.794], [-1.653, 6.725, 5.796], [-4.486, 14.737, 5.796], [-10.475, 8.684, 5.874], [-1.977, 8.684, 5.874], [-0.839, 4.728, 5.83], [-3.671, 12.741, 5.83], [2.112, 3.327, 5.669], [-0.72, 11.339, 5.669], [-4.054, 8.734, 5.96], [4.444, 8.734, 5.96], [-6.486, 11.991, 7.0], [-3.653, 3.979, 7.0], [1.596, 7.855, 7.01], [-6.903, 7.855, 7.01], [2.138, 5.746, 7.156], [-6.36, 5.746, 7.156], [-0.69, 2.316, 7.304], [-3.523, 10.328, 7.304], [-7.094, 13.99, 7.326], [-4.261, 5.977, 7.326], [1.361, 2.012, 7.245], [-1.472, 10.024, 7.245], [-7.857, 9.677, 7.42], [0.641, 9.677, 7.42], [-2.196, 6.198, 7.683], [-5.028, 14.211, 7.683], [-4.458, 12.124, 7.621], [-1.625, 4.112, 7.621], [3.655, 7.965, 7.674], [-4.843, 7.965, 7.674], [-7.31, 11.16, 8.888], [1.189, 11.16, 8.888], [-10.514, 8.743, 8.933], [-2.015, 8.743, 8.933], [0.821, 7.304, 8.915], [-7.677, 7.304, 8.915], [1.894, 3.238, 8.996], [-0.939, 11.25, 8.996], [1.614, 5.288, 9.134], [-6.884, 5.288, 9.134], [-4.035, 9.291, 9.107], [-1.202, 1.279, 9.107], [-0.41, 4.862, 9.195], [-3.242, 12.874, 9.195], [-7.555, 13.186, 9.267], [-4.722, 5.174, 9.267], [-5.269, 11.015, 9.269], [-2.437, 3.002, 9.269], [-1.206, 6.878, 9.362], [-9.705, 6.878, 9.362], [-4.995, 8.108, 10.507], [3.503, 8.108, 10.507], [-9.721, 9.876, 10.559], [-1.223, 9.876, 10.559], [-7.57, 10.054, 10.587], [0.928, 10.054, 10.587], [-5.253, 13.876, 10.77], [-2.42, 5.863, 10.77], [-7.082, 8.01, 10.808], [1.416, 8.01, 10.808], [-1.422, 4.009, 10.836], [-4.255, 12.021, 10.836], [-0.412, 2.149, 10.91], [-3.245, 10.161, 10.91], [1.897, 5.97, 11.083], [-6.601, 5.97, 11.083], [4.046, 6.153, 11.085], [-4.452, 6.153, 11.085], [-0.669, 7.912, 11.157], [-9.168, 7.912, 11.157], [-4.452, 9.158, 12.332], [-1.629, 1.147, 12.325], [-0.42, 4.993, 12.411], [-3.242, 13.004, 12.414], [1.893, 2.818, 12.397], [-0.931, 10.809, 12.432], [-5.254, 11.148, 12.485], [-2.43, 3.138, 12.483], [-1.616, 6.725, 12.579], [-4.456, 14.732, 12.566], [-7.291, 10.735, 12.577], [1.203, 10.722, 12.602], [-7.576, 12.789, 12.663], [-4.739, 4.77, 12.673], [-6.483, 8.733, 12.72], [2.003, 8.736, 12.742], [4.84, 7.288, 12.728], [-3.65, 7.282, 12.739], [1.607, 4.868, 12.834], [-6.882, 4.864, 12.853], [-9.299, 8.011, 13.964], [-0.803, 8.012, 14.012], [-1.225, 3.852, 14.064], [-4.047, 11.876, 14.068], [-3.521, 9.786, 14.086], [-0.7, 1.772, 14.065], [2.147, 6.34, 14.256], [-6.319, 6.328, 14.272], [-9.93, 10.011, 14.269], [-1.425, 10.026, 14.317], [4.231, 6.01, 14.302], [-4.244, 6.002, 14.317], [-5.017, 13.689, 14.353], [-2.164, 5.67, 14.374], [-7.838, 10.262, 14.548], [0.677, 10.24, 14.627], [-7.292, 8.154, 14.526], [1.204, 8.157, 14.573], [0.814, 4.01, 14.617], [-2.011, 12.023, 14.642], [-1.651, 7.13, 15.817], [-4.482, 15.146, 15.779], [-7.69, 12.783, 15.943], [-4.786, 4.706, 15.975], [-4.87, 11.307, 15.9], [-2.017, 3.242, 15.917], [4.689, 7.254, 15.917], [-3.759, 7.254, 15.93], [-4.095, 9.291, 16.076], [-1.23, 1.259, 16.078], [1.62, 5.274, 16.106], [-6.841, 5.315, 16.153], [-6.105, 8.895, 16.12], [2.359, 8.875, 16.273], [-10.43, 9.188, 16.136], [-1.927, 9.221, 16.228], [0.415, 7.014, 16.26], [-8.104, 7.019, 16.209], [-6.929, 10.88, 16.345], [1.62, 10.848, 16.44], [0.711, 4.015, 17.356], [-2.157, 12.087, 17.436], [-6.839, 13.9, 17.539], [-3.997, 5.832, 17.537], [-1.928, 5.968, 17.426], [-4.785, 14.029, 17.408], [-8.116, 9.831, 17.595], [0.344, 9.878, 17.925], [-1.328, 4.062, 17.71], [-4.232, 12.116, 17.694], [-7.134, 8.014, 17.673], [1.316, 7.976, 17.79], [2.474, 6.279, 17.961], [-5.926, 6.41, 17.7], [-3.853, 10.038, 18.077], [-0.835, 1.892, 18.056], [1.247, 2.177, 17.856], [-1.72, 10.227, 17.943], [-6.342, 11.984, 18.108], [-3.349, 3.845, 18.161], [2.628, 8.602, 20.264], [-0.173, 4.637, 20.311], [-2.894, 3.463, 20.168], [0.339, 10.186, 20.1], [0.095, 7.367, 20.269], [-2.448, 6.227, 20.295], [-5.076, 5.087, 20.341], [-1.885, 11.922, 20.323], [-2.108, 8.918, 20.348], [-4.722, 7.769, 20.282], [-7.3, 6.67, 20.294], [-4.117, 13.518, 20.312], [-4.326, 10.474, 20.15], [-6.971, 9.394, 20.275], [-9.552, 8.248, 20.234], [4.94, 7.046, 20.237], [-6.626, 12.172, 20.147], [2.108, 3.026, 20.357], [-0.569, 1.811, 20.136], [2.397, 5.839, 20.051], [4.237, 8.491, 22.533], [1.456, 4.511, 22.528], [-1.184, 3.262, 22.468], [1.979, 10.084, 22.494], [1.736, 7.258, 22.535], [-0.84, 6.064, 22.577], [-3.409, 4.864, 22.557], [-0.277, 11.626, 22.51], [-0.524, 8.871, 22.558], [-3.133, 7.656, 22.58], [-5.698, 6.486, 22.593], [-2.571, 13.299, 22.586], [-2.825, 10.474, 22.55], [-5.378, 9.301, 22.523], [-7.977, 8.118, 22.563], [-4.859, 14.902, 22.576], [-5.076, 12.051, 22.46], [-7.619, 10.906, 22.552], [1.061, 1.699, 22.509], [3.981, 5.636, 22.433], [0.185, 0.334, 24.777], [3.018, 4.34, 24.777], [0.469, 3.138, 24.777], [-2.081, 1.936, 24.777], [3.301, 7.144, 24.777], [0.752, 5.942, 24.777], [-1.798, 4.74, 24.777], [-4.347, 3.538, 24.777], [1.035, 8.746, 24.777], [-1.514, 7.544, 24.777], [-4.064, 6.343, 24.777], [-6.613, 5.141, 24.777], [-1.231, 10.349, 24.777], [-3.78, 9.147, 24.777], [-6.33, 7.945, 24.777], [-8.88, 6.743, 24.777], [-3.497, 11.951, 24.777], [-6.047, 10.75, 24.777], [-8.596, 9.548, 24.777], [-5.764, 13.554, 24.777], [2.64, 8.613, 27.044], [-0.192, 4.607, 27.044], [-2.742, 3.405, 27.044], [0.374, 10.215, 27.044], [0.091, 7.411, 27.044], [-2.459, 6.209, 27.044], [-5.008, 5.007, 27.044], [-1.892, 11.818, 27.044], [-2.175, 9.013, 27.044], [-4.725, 7.812, 27.044], [-7.274, 6.61, 27.044], [-4.158, 13.42, 27.044], [-4.442, 10.616, 27.044], [-6.991, 9.414, 27.044], [-9.54, 8.212, 27.044], [4.907, 7.01, 27.044], [-6.708, 12.218, 27.044], [2.074, 3.004, 27.044], [-0.476, 1.802, 27.044], [2.357, 5.808, 27.044]]}, "structure_relaxed_by_DFT": {"cell_angstrom": [[5.666, 8.012, 0.0], [-11.331, 8.012, 0.0], [0.0, 0.0, 32.544]], "elements": ["Sc", "Sc", "O", "O", "O", "O", "O", "O", "Sc", "Sc", "Sc", "Sc", "O", "O", "O", "O", "O", "O", "Sc", "Sc", "O", "O", "Sc", "Sc", "O", "O", "O", "O", "Sc", "Sc", "Sc", "Sc", "O", "O", "O", "O", "Sc", "Sc", "O", "O", "Sc", "Sc", "O", "O", "O", "O", "O", "O", "Sc", "Sc", "Sc", "Sc", "O", "O", "O", "O", "O", "O", "Sc", "Sc", "O", "O", "Sc", "Sc", "O", "O", "O", "O", "Sc", "Sc", "Sc", "Sc", "O", "O", "O", "O", "Sc", "Sc", "O", "O", "Sc", "Sc", "O", "O", "O", "O", "O", "O", "Sc", "Sc", "Sc", "Sc", "O", "O", "O", "O", "O", "O", "Sc", "Sc", "O", "O", "Sc", "Sc", "O", "O", "O", "O", "Sc", "Sc", "Sc", "Sc", "O", "O", "O", "O", "Sc", "Sc", "O", "O", "Sc", "Sc", "O", "O", "O", "O", "O", "O", "Sc", "Sc", "Sc", "Sc", "O", "O", "O", "O", "O", "O", "Sc", "Sc", "O", "O", "Sc", "Sc", "O", "O", "O", "O", "Sc", "Sc", "Sc", "Sc", "O", "O", "O", "O", "Sc", "Sc", "O", "O", "Pt", "Pt", "Pt", "Pt", "Pt", "Pt", "Pt", "Pt", "Pt", "Pt", "Pt", "Pt", "Pt", "Pt", "Pt", "Pt", "Pt", "Pt", "Pt", "Pt", "Pt", "Pt", "Pt", "Pt", "Pt", "Pt", "Pt", "Pt", "Pt", "Pt", "Pt", "Pt", "Pt", "Pt", "Pt", "Pt", "Pt", "Pt", "Pt", "Pt", "Pt", "Pt", "Pt", "Pt", "Pt", "Pt", "Pt", "Pt", "Pt", "Pt", "Pt", "Pt", "Pt", "Pt", "Pt", "Pt", "Pt", "Pt", "Pt", "Pt", "Pt", "Pt", "Pt", "Pt", "Pt", "Pt", "Pt", "Pt", "Pt", "Pt", "Pt", "Pt", "Pt", "Pt", "Pt", "Pt", "Pt", "Pt", "Pt", "Pt"], "positions_angstrom": [[1.056, 5.086, 5.617], [-1.777, 13.098, 5.617], [-5.975, 9.213, 5.5], [2.523, 9.213, 5.5], [-6.553, 14.744, 5.508], [-3.72, 6.732, 5.508], [0.433, 7.026, 5.58], [-8.065, 7.026, 5.58], [-7.3, 10.674, 5.794], [1.199, 10.674, 5.794], [-1.653, 6.725, 5.796], [-4.486, 14.737, 5.796], [-10.475, 8.684, 5.874], [-1.977, 8.684, 5.874], [-0.839, 4.728, 5.83], [-3.671, 12.741, 5.83], [2.112, 3.327, 5.669], [-0.72, 11.339, 5.669], [-4.054, 8.734, 5.96], [4.444, 8.734, 5.96], [-6.486, 11.991, 7.0], [-3.653, 3.979, 7.0], [1.596, 7.855, 7.01], [-6.903, 7.855, 7.01], [2.138, 5.746, 7.156], [-6.36, 5.746, 7.156], [-0.69, 2.316, 7.304], [-3.523, 10.328, 7.304], [-7.094, 13.99, 7.326], [-4.261, 5.977, 7.326], [1.361, 2.012, 7.245], [-1.472, 10.024, 7.245], [-7.857, 9.677, 7.42], [0.641, 9.677, 7.42], [-2.196, 6.198, 7.683], [-5.028, 14.211, 7.683], [-4.458, 12.124, 7.621], [-1.625, 4.112, 7.621], [3.655, 7.965, 7.674], [-4.843, 7.965, 7.674], [-7.31, 11.16, 8.888], [1.189, 11.16, 8.888], [-10.514, 8.743, 8.933], [-2.015, 8.743, 8.933], [0.821, 7.304, 8.915], [-7.677, 7.304, 8.915], [1.894, 3.238, 8.996], [-0.939, 11.25, 8.996], [1.614, 5.288, 9.134], [-6.884, 5.288, 9.134], [-4.035, 9.291, 9.107], [-1.202, 1.279, 9.107], [-0.41, 4.862, 9.195], [-3.242, 12.874, 9.195], [-7.555, 13.186, 9.267], [-4.722, 5.174, 9.267], [-5.269, 11.015, 9.269], [-2.437, 3.002, 9.269], [-1.206, 6.878, 9.362], [-9.705, 6.878, 9.362], [-4.995, 8.108, 10.507], [3.503, 8.108, 10.507], [-9.721, 9.876, 10.559], [-1.223, 9.876, 10.559], [-7.57, 10.054, 10.587], [0.928, 10.054, 10.587], [-5.253, 13.876, 10.77], [-2.42, 5.863, 10.77], [-7.082, 8.01, 10.808], [1.416, 8.01, 10.808], [-1.422, 4.009, 10.836], [-4.255, 12.021, 10.836], [-0.412, 2.149, 10.91], [-3.245, 10.161, 10.91], [1.897, 5.97, 11.083], [-6.601, 5.97, 11.083], [4.046, 6.153, 11.085], [-4.452, 6.153, 11.085], [-0.669, 7.912, 11.157], [-9.168, 7.912, 11.157], [-4.454, 9.156, 12.32], [-1.629, 1.146, 12.316], [-0.42, 4.996, 12.415], [-3.24, 13.007, 12.415], [1.89, 2.82, 12.4], [-0.934, 10.813, 12.432], [-5.256, 11.151, 12.485], [-2.432, 3.139, 12.485], [-1.618, 6.724, 12.571], [-4.457, 14.733, 12.558], [-7.29, 10.734, 12.567], [1.205, 10.721, 12.591], [-7.573, 12.788, 12.668], [-4.735, 4.768, 12.68], [-6.484, 8.731, 12.721], [2.002, 8.733, 12.743], [4.838, 7.29, 12.735], [-3.653, 7.283, 12.749], [1.61, 4.87, 12.828], [-6.878, 4.867, 12.845], [-9.304, 8.012, 13.963], [-0.808, 8.008, 14.01], [-1.22, 3.854, 14.056], [-4.044, 11.88, 14.054], [-3.517, 9.786, 14.074], [-0.695, 1.771, 14.062], [2.15, 6.34, 14.26], [-6.319, 6.328, 14.275], [-9.927, 10.015, 14.262], [-1.423, 10.026, 14.302], [4.234, 6.012, 14.293], [-4.244, 6.001, 14.316], [-5.017, 13.687, 14.353], [-2.166, 5.667, 14.382], [-7.84, 10.259, 14.546], [0.671, 10.236, 14.623], [-7.297, 8.156, 14.517], [1.197, 8.156, 14.56], [0.819, 4.009, 14.618], [-2.007, 12.021, 14.645], [-1.657, 7.126, 15.816], [-4.484, 15.148, 15.77], [-7.68, 12.779, 15.934], [-4.789, 4.705, 15.974], [-4.87, 11.307, 15.884], [-2.021, 3.241, 15.907], [4.687, 7.255, 15.92], [-3.766, 7.25, 15.941], [-4.091, 9.288, 16.046], [-1.221, 1.259, 16.063], [1.622, 5.274, 16.092], [-6.848, 5.315, 16.128], [-6.1, 8.888, 16.109], [2.367, 8.862, 16.254], [-10.434, 9.188, 16.134], [-1.935, 9.211, 16.206], [0.406, 7.011, 16.255], [-8.109, 7.019, 16.204], [-6.922, 10.877, 16.319], [1.619, 10.842, 16.417], [0.7, 4.005, 17.334], [-2.158, 12.074, 17.421], [-6.852, 13.894, 17.522], [-4.012, 5.832, 17.537], [-1.941, 5.957, 17.432], [-4.789, 14.007, 17.383], [-8.117, 9.83, 17.556], [0.341, 9.86, 17.88], [-1.331, 4.05, 17.69], [-4.235, 12.109, 17.67], [-7.131, 8.017, 17.65], [1.332, 7.966, 17.758], [2.463, 6.245, 17.945], [-5.939, 6.407, 17.687], [-3.865, 10.039, 18.037], [-0.841, 1.907, 18.042], [1.253, 2.176, 17.844], [-1.714, 10.214, 17.906], [-6.342, 11.973, 18.105], [-3.355, 3.814, 18.149], [2.595, 8.544, 20.255], [-0.195, 4.562, 20.288], [-2.947, 3.389, 20.143], [0.294, 10.106, 20.084], [0.081, 7.3, 20.239], [-2.46, 6.143, 20.228], [-5.122, 5.014, 20.292], [-1.936, 11.838, 20.26], [-2.134, 8.836, 20.28], [-4.743, 7.692, 20.226], [-7.333, 6.596, 20.251], [-4.169, 13.453, 20.262], [-4.353, 10.371, 20.104], [-7.015, 9.334, 20.238], [-9.587, 8.2, 20.209], [4.904, 6.993, 20.228], [-6.648, 12.089, 20.127], [2.078, 2.965, 20.344], [-0.621, 1.756, 20.112], [2.375, 5.773, 20.057], [4.25, 8.491, 22.473], [1.453, 4.517, 22.468], [-1.18, 3.255, 22.429], [1.974, 10.102, 22.43], [1.717, 7.262, 22.485], [-0.857, 6.066, 22.517], [-3.415, 4.874, 22.487], [-0.298, 11.645, 22.466], [-0.528, 8.883, 22.481], [-3.136, 7.652, 22.51], [-5.697, 6.483, 22.524], [-2.569, 13.291, 22.523], [-2.828, 10.461, 22.471], [-5.361, 9.29, 22.449], [-7.955, 8.104, 22.5], [-4.835, 14.899, 22.511], [-5.074, 12.055, 22.422], [-7.598, 10.902, 22.483], [1.086, 1.678, 22.474], [3.975, 5.646, 22.412], [0.202, 0.362, 24.693], [3.035, 4.368, 24.693], [0.485, 3.166, 24.693], [-2.064, 1.965, 24.693], [3.318, 7.173, 24.693], [0.769, 5.971, 24.693], [-1.781, 4.769, 24.693], [-4.33, 3.567, 24.693], [1.052, 8.775, 24.693], [-1.498, 7.573, 24.693], [-4.047, 6.371, 24.693], [-6.596, 5.17, 24.693], [-1.214, 10.378, 24.693], [-3.764, 9.176, 24.693], [-6.313, 7.974, 24.693], [-8.863, 6.772, 24.693], [-3.48, 11.98, 24.693], [-6.03, 10.778, 24.693], [-8.58, 9.576, 24.693], [-5.747, 13.582, 24.693], [2.657, 8.642, 26.96], [-0.176, 4.635, 26.96], [-2.725, 3.434, 26.96], [0.391, 10.244, 26.96], [0.108, 7.44, 26.96], [-2.442, 6.238, 26.96], [-4.991, 5.036, 26.96], [-1.875, 11.846, 26.96], [-2.158, 9.042, 26.96], [-4.708, 7.84, 26.96], [-7.258, 6.638, 26.96], [-4.142, 13.449, 26.96], [-4.425, 10.645, 26.96], [-6.974, 9.443, 26.96], [-9.524, 8.241, 26.96], [4.923, 7.039, 26.96], [-6.691, 12.247, 26.96], [2.091, 3.033, 26.96], [-0.459, 1.831, 26.96], [2.374, 5.837, 26.96]]}, "run_times": ["search of a film's placings with PET-MAD (240 atoms): 251 s on 16 vCPUs (AMD EPYC).", "r²SCAN+rVV10 relaxation of a slab (240 atoms): 327 s on 60 vCPUs (AMD EPYC).", "r²SCAN+rVV10 relaxation of a slab, 4 runs (80 to 160 atoms): 79 to 949 s each on 16 vCPUs (AMD EPYC).", "r²SCAN+rVV10 levels of a slab (240 atoms): 167 s on 60 vCPUs (AMD EPYC)."]}